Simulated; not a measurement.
{"property": "capture of carriers at a defect's level", "host": "α-quartz SiO₂", "formula": "SiO2", "space_group": "P3_221", "defect": "Al on a site of Si next to As on a site of Si", "symbol": "Al_Si–As_Si", "level": "(0/-1)", "series": ["Capture at the levels of Al_Si–As_Si in α-quartz SiO₂", "Capture at the (0/-1) level of Al_Si in α-quartz SiO₂, alone and with a neighbouring defect", "Capture at the (0/-1) level of As_Si in α-quartz SiO₂, alone and with a neighbouring defect"], "method": "Every value is calculated by DFT, and not measured, in our plane-wave PAW DFT code. Each is under its method's name: the screened hybrid HSE06; DD-r²SCAN, which is r²SCAN with a share of 1/ε∞ = 0.417 of unscreened exact exchange; the middle-range hybrid HISS; or plain r²SCAN, whose gap is too narrow. The cell has 144 sites, on r²SCAN's lattice, with one mean-value k-point and smooth cutoffs centred on 510 eV (HSE06 and HISS) and 540 eV (DD-r²SCAN and r²SCAN). Each charge's start came from a search of many sites, shapes and spins in r²SCAN and HSE06, on an earlier build. HSE06 relaxed those starts. To find two states that a downhill path joins, one charge's structure is then given the other charge and relaxed. Each method relaxed both states at those spins, and followed each along the line through the minima, with closed shells kept unpolarised. Lower electronic states were searched for at both minima's structures, and not at the other points. The points take a looser SCF tolerance than the default, which moved a test's energy by under 0.2 meV. Where the carrier leaves its orbital on the defect, the difference of the two curves is extended as a straight line. Levels have Kumagai and Oba's correction (Phys. Rev. B 89, 195205), and count from that method's own band edges. The ions beyond the cell are added, as a second vibration that a point charge displaces, to the relaxation energies, Huang–Rhys factors, light, barriers and cross-sections. Cross-sections follow Alkauskas, Yan and Van de Walle (Phys. Rev. B 90, 075202), on each method's anharmonic curves. All take HSE06's electron–phonon coupling with the bands within 26 meV of the edge, uncorrected for the cell's charge, and a point charge's Sommerfeld factor at HSE06's harmonic mean mass. That analysis is by our own code. There is no spin–orbit coupling, dispersion term, vibrational entropy or narrowing of the gap by vibrations.", "lab_check": {"result": "This kind missed most of the marks that were set before it was compared with measurements. Only its levels passed. The figures are HSE06's, mostly for Si, Ge and GaN, and no gate oxide or silicon nitride was checked.", "levels": "Passed in HSE06 and DD-r²SCAN, and missed in the other two. 55 of 57 were found, and missed by 0.13 eV on average (10% of the gap), and by up to 0.67. DD-r²SCAN's missed by 0.13, HISS's by 0.18 and r²SCAN's by 0.28. Differences within a host missed by 0.14 eV, which is 90% of their mean size, though those over 0.2 eV had the right sign in 93% of pairs. The only three in oxides (Ga₂O₃ and ZnO) were all about 0.4 eV too shallow (34 to 71% of their depth). HSE06's gaps of GaN and AlN are 8% too narrow, and the other hybrids' 5 to 16% too wide. Oxides' gaps may be further off.", "relaxation_energies": "Missed. 20 were too large by 0.17 eV on average (53% of the measured mean), as an offset and not a factor, and the other hybrids' were larger still. In GaN about 0.07 eV of that comes from how the measured ones are defined. Changes within a host were good to 28%, and those over 0.1 eV had the right sign in 96% of pairs. Ten phonon energies were 37% too low, largely as they leave out the ions beyond the cell.", "light": "Missed. All 16 energies were too low, by 0.45 eV on average (17%; DD-r²SCAN's missed by 12% and HISS's by 11%) and by up to 1.3 in ZnO, though changes over 0.2 eV within a host all had the right sign. Ten widths in GaN were within 11% on average, but their order was unreliable.", "cross_sections": "Missed badly. 30 of 44 got a value. The 16 that release under three times their relaxation energy were off by a median factor of 10, and by up to 10⁵. The other 14 were off by a median factor of about 6,000, and by up to 10¹⁰ or more, nearly all too low, as were all 7 at attractive centres.", "barriers": "Missed. The cross-sections' own had a value for only 11, which missed by 0.02 eV on average, or as much as their size. Of the 16 classical barriers on the curves, 8 were under 0.1 eV, and the rest were 0.12 to 2.3 eV. So a high barrier or a small cross-section here doesn't show that the real capture is slow."}, "known_error": "A random sample, of 69 levels of 25 defects, was repeated in HSE06 in a cell about twice as large, at one k-point. In gaps over 2 eV the levels moved by 0.3% of the gap on average, the relaxation energies by 1.5% of their mean and the barriers by 5% of theirs. In narrower gaps those were 1.3%, 7% and 27%, the last mostly in a few cases. Cross-sections typically moved under twofold, but at worst by over 10⁵ (in Ge). By the later, fuller set of those repeats, about one in nine distances between the minima, and one in seven Huang–Rhys factors, moved by 10% or more. Searching 26 crossings in all coordinates changed their barriers by about 20% of their mean, and lowered 5 by over 0.1 eV. In a small cell, VASP's HSE06 repeated 172 sums of the two relaxation energies to 0.3% of their mean in the wider gaps, and to 0.5% in the narrower. In one more it ended in another electronic state, and was 55% higher. A barrier that rests on an extended curve is rough. Searching 61 defects again, with three times the random moves, found a lower state at 7 of their 183 stable charges (4%).", "definitions": "Q is the mass-weighted distance along the straight line from the higher charge's minimum (x = 0) to the lower's (x = 1). A charge's relaxation energy is its energy at the other's structure above its own minimum. Its phonon energy is from the cell's curvature along Q about that minimum, and its Huang–Rhys factor counts the phonons in its relaxation. A barrier on the curves is the least classical energy at which the two states meet, with the carrier at its band's edge. Tunnelling or a crossing off the line can make a real activation energy far lower, and a repulsive centre's field adds to it. Marcus's is (released − λ)²/4λ, for the mean relaxation energy λ, where the two are within twofold. A capture is inverted if it releases more than the final charge's relaxation energy. Light's energies are vertical ones, between the level and that band's edge. They're given where they lie in the gap and both charges keep the carrier on the defect, and don't show that it glows. A width is at half height, for a Gaussian. It takes one vibration along the line for all those in the cell, and so is narrower than they would give wherever soft and stiff ones both take part. A cross-section is for direct capture by many phonons alone, into one final structure, and is the coefficient over √(3kT/m), with the density-of-states mass. It leaves out capture through excited or hydrogen-like states, other vibrations, Auger capture and light, so a real one can be far larger. The carrier is taken to be in its band, though many oxides trap holes by themselves. A host's atom between the sites, with an empty site beside it, has sometimes just swung aside by about 1 Å, with its bonds whole. A small v is a vacancy.", "notes_with_values_in_HSE06_unless_they_name_another_method": ["Some of these results are doubtful; see the notes after them."], "band_gap_eV": {"HSE06": 7.82, "DD-r²SCAN": 10.58, "HISS": 8.97, "r²SCAN": 6.61}, "level_above_valence_band_eV": {"HSE06": 5.63, "DD-r²SCAN": 7.48, "HISS": 6.53, "r²SCAN": 4.57}, "distance_between_the_minima_u½Å": {"HSE06": 4.87, "DD-r²SCAN": 5.05, "HISS": 4.99, "r²SCAN": 4.85}, "longest_move_of_an_atom_Å": {"HSE06": 0.58, "DD-r²SCAN": 0.59, "HISS": 0.58, "r²SCAN": 0.58}, "part_of_each_relaxation_energy_from_ions_beyond_the_cell_eV": 0.33, "states": [{"charge": 0, "net_spin_μB": 0, "structure_in_HSE06": "One Al lies on a 4-fold site of Si, with 4 O at 1.71 to 1.81 Å. One As lies on a 4-fold site of Si, with 4 O at 1.63 to 1.68 Å. Those two atoms are 3.17 Å apart.", "relaxation_energy_eV": {"HSE06": 2.86, "DD-r²SCAN": 3.22, "HISS": 3.16, "r²SCAN": 2.66}, "phonon_energy_meV": {"HSE06": 33, "DD-r²SCAN": 34, "HISS": 34, "r²SCAN": 32}, "Huang_Rhys_factor": {"HSE06": 80.0, "DD-r²SCAN": 88.0, "HISS": 87.0, "r²SCAN": 75.0}}, {"charge": -1, "net_spin_μB": 1, "structure_in_HSE06": "One Al lies on a 4-fold site of Si, with 4 O at 1.72 to 1.76 Å. One As lies on a 4-fold site of Si, with 4 O at 1.68 to 1.85 Å. Those two atoms are 3.14 Å apart.", "relaxation_energy_eV": {"HSE06": 2.35, "DD-r²SCAN": 2.86, "HISS": 2.71, "r²SCAN": 2.23}, "phonon_energy_meV": {"HSE06": 36, "DD-r²SCAN": 38, "HISS": 38, "r²SCAN": 36}, "Huang_Rhys_factor": {"HSE06": 58.0, "DD-r²SCAN": 69.0, "HISS": 66.0, "r²SCAN": 56.0}}], "electron_capture": {"reaction": "Al_Si–As_Si(0) + e⁻ → Al_Si–As_Si(-1)", "centre": "neutral", "energy_released_eV": {"HSE06": 2.2, "DD-r²SCAN": 3.1, "HISS": 2.44, "r²SCAN": 2.04}, "barrier_rests_on_an_extended_curve_in": "r²SCAN", "barrier_on_the_curves_eV": {"HSE06": 0.01, "DD-r²SCAN": 0.03, "HISS": 0.03, "r²SCAN": 0.08}, "Marcus's_barrier_eV": {"HSE06": 0.02, "DD-r²SCAN": 0.0, "HISS": 0.02, "r²SCAN": 0.02}, "emitted_light_eV": {"DD-r²SCAN": 0.24}, "absorbed_light_that_frees_the_carrier_eV": {"HSE06": 5.06, "DD-r²SCAN": 6.32, "HISS": 5.6, "r²SCAN": 4.7}, "doubts_on_the_cross_section": "A value over 8.7e-14 cm² passes what s-wave scattering allows at 300 K, so it only shows that the capture is very fast.", "direct_multiphonon_cross_section_at_300_K_cm²": {"HSE06": 2e-13, "DD-r²SCAN": 1.2e-13, "HISS": 1.4e-13, "r²SCAN": 8.9e-15}, "its_range_among_the_hybrids_in_decades": 0.2, "in_HSE06": {"coupling_eV_per_u½Å": 0.073, "coupling_taken_at": "Al_Si–As_Si(-1)", "Sommerfeld_factor_at_300_K": 1.0, "coefficient_at_300_K_cm³_per_s": 3.4e-06, "cross_section_cm²": {"150 K": 3e-13, "450 K": 1.5e-13}, "its_activation_energy_near_300_K_eV": -0.02}}, "hole_capture": {"reaction": "Al_Si–As_Si(-1) + h⁺ → Al_Si–As_Si(0)", "centre": "attractive", "energy_released_eV": {"HSE06": 5.63, "DD-r²SCAN": 7.48, "HISS": 6.53, "r²SCAN": 4.57}, "barrier_on_the_curves_eV": {"DD-r²SCAN": "over 2.5"}, "Marcus's_barrier_eV": {"HSE06": 0.88, "DD-r²SCAN": 1.62, "HISS": 1.1, "r²SCAN": 0.46}, "emitted_light_eV": {"HSE06": 2.77, "DD-r²SCAN": 4.26, "HISS": 3.38, "r²SCAN": 1.91}, "its_width_at_0_K_eV": {"HSE06": 0.73, "DD-r²SCAN": 0.77, "HISS": 0.76, "r²SCAN": 0.69}, "absorbed_light_that_frees_the_carrier_eV": {"DD-r²SCAN": 10.34}, "doubts_on_the_cross_section": "An attractive centre often captures much faster through its hydrogen-like states.", "direct_multiphonon_cross_section_at_300_K_cm²": {"HSE06": 2.6e-24, "DD-r²SCAN": "under 1e-24", "HISS": "under 1e-24", "r²SCAN": 5.9e-20}, "in_HSE06": {"coupling_eV_per_u½Å": 0.0022, "coupling_taken_at": "Al_Si–As_Si(0)", "Sommerfeld_factor_at_300_K": 63.0, "coefficient_at_300_K_cm³_per_s": 1.5e-17, "cross_section_cm²": {"150 K": "under 1e-24", "450 K": 2.1e-23}, "its_activation_energy_near_300_K_eV": 0.1}}, "agreement_between_methods": {"the_level_lies": {"in the gap's upper half": "HSE06, DD-r²SCAN, HISS and r²SCAN"}, "the_lower_barrier_on_the_curves_is": {"the electron's": "HSE06, DD-r²SCAN, HISS and r²SCAN"}, "the_electron's_capture_is": {"not inverted": "HSE06, HISS and r²SCAN", "inverted": "DD-r²SCAN"}, "the_hole's_capture_is": {"inverted": "HSE06, DD-r²SCAN, HISS and r²SCAN"}, "range_of_λ_among_the_hybrids_as_percent_of_its_mean": 15}, "atoms_in_HSE06": {"orbital_that_takes_the_carrier": "By Löwdin's projections at x = 0.4 and one k-point, which can make like atoms differ, it has 43% on As1 (mostly s), 14% on O4 (mostly p), 14% on O3 (mostly p) and 6% on O1 (mostly p), and 1% on the half of the atoms that is furthest from the defect.", "bonds_and_near_distances_that_change_most_Å_from_0_to_-1": ["O3–O4 2.69 → 3.58", "O4–As1 1.683 → 1.847", "O3–As1 1.679 → 1.839", "O2–As1 1.673 → 1.749", "O1–Al1 1.808 → 1.756", "Si1–O4 1.661 → 1.609", "O1–As1 1.627 → 1.677"], "columns": "atom | place at x = 0, in Å from the defect's middle | move to x = 1, in Å | moments at x = 0 and 1, in μB | Bader charges likewise", "nearest_atoms": ["Al1 | 1.27 0.18 -0.94 | -0.08 -0.01 0.06 | 0.00 0.00 | 2.59 2.59", "As1 | -1.27 -0.18 0.94 | -0.11 0.20 -0.01 | 0.00 0.40 | 3.05 2.39", "O1 | 0.25 -0.46 0.41 | -0.06 0.09 0.05 | 0.00 0.06 | -1.33 -1.39", "O3 | -2.28 0.38 -0.28 | 0.06 -0.40 -0.42 | 0.00 0.21 | -1.42 -1.43", "O4 | -1.33 0.96 2.18 | 0.25 -0.20 0.42 | 0.00 0.21 | -1.42 -1.44", "O5 | 2.80 0.41 -0.22 | -0.02 -0.01 -0.02 | 0.00 0.00 | -1.68 -1.68", "O6 | 0.52 1.62 -1.48 | 0.03 0.01 -0.04 | 0.00 0.00 | -1.68 -1.68", "O7 | 1.24 -1.03 -2.14 | -0.02 0.00 0.04 | 0.00 0.00 | -1.68 -1.68", "Si1 | -0.28 2.11 2.76 | 0.09 -0.04 0.13 | 0.00 0.02 | 3.35 3.33", "O8 | -3.67 -1.06 -2.01 | -0.26 -0.11 -0.16 | 0.00 0.01 | -1.67 -1.67"]}, "curves_in_HSE06": {"columns": "x | Q in u½Å | the cell's energy in eV above its own minimum, of Al_Si–As_Si(0) | of Al_Si–As_Si(-1). Brackets mark a point that the curve leaves out, as one charge's electrons are changing their state there or before it, and a dash one that wasn't obtained.", "points": ["-0.79 | -3.84 | 2.648 | (4.458)", "-0.61 | -2.97 | 1.440 | (3.439)", "-0.42 | -2.06 | 0.632 | (2.757)", "-0.22 | -1.09 | 0.163 | (2.327)", "0.00 | 0.00 | 0.000 | 2.015", "0.20 | 0.97 | 0.114 | 1.664", "0.40 | 1.95 | 0.438 | 1.131", "0.60 | 2.92 | 0.955 | 0.562", "0.80 | 3.89 | 1.656 | 0.149", "1.00 | 4.87 | 2.526 | 0.000", "1.20 | 5.82 | 3.525 | 0.146", "1.40 | 6.80 | 4.686 | 0.591", "1.62 | 7.87 | 6.043 | 1.380", "1.86 | 9.07 | (7.613) | 2.569"]}, "host_crystal": {"primitive_cell_Å": ["4.9192 0.0000 0.0000", "-2.4596 4.2602 0.0000", "0.0000 0.0000 5.4160"], "supercell_matrix": [[-2, 1, 0], [-2, -3, 0], [2, 1, 2]], "nearest_image_Å": 13, "means_over_directions_in_r²SCAN": {"optical_permittivity": 2.4, "static_permittivity": 4.5, "mean_longitudinal_optical_phonon_meV": 124}, "masses_of_one_band_and_valley_in_HSE06": {"electron": {"density_of_states": 0.49, "harmonic_mean": 0.49}, "hole": {"density_of_states": 4.2, "harmonic_mean": 3.0}}}, "notes_on_the_results": {"notes_with_values_in_HSE06_unless_they_name_another_method": ["Al_Si–As_Si(-1) is never the lowest charge (a negative U), by at least 0.11 eV: 0 and -2 are equal at 5.52 eV from the valence band's edge.", "In r²SCAN the relaxation energy of Al_Si–As_Si(-1) is from a calculated point that the curves leave out, where the carrier has partly spread. The extended curve passes above it, at 2.91 eV, since the spreading lowers that point and the extension can overshoot, so the electron's barrier is rough.", "In r²SCAN the curves leave out one or more points at or between the minima, from where the energy or slope breaks from their trend, so barriers beyond that are less sure.", "A level that involves a strongly relaxed state can depend on the cell. "]}, "run_times": ["HSE06 relaxation and search for lower electronic states in our DFT code, 3 runs (144 atoms): 19 to 23 s each on one H100.", "HSE06 in our DFT code: both charges' relaxations, the points of both curves, and the searches for lower electronic states (144 atoms): 145 s on one H100.", "HSE06 relaxation of the perfect supercell, and band edges in the primitive cell, in our DFT code (144 atoms): 15 s on one H200.", "HSE06 electron–phonon couplings with the band edges in our DFT code (144 atoms): 108 s on one H100.", "DD-r²SCAN in our DFT code: both charges' relaxations, the points of both curves, and the searches for lower electronic states (144 atoms): 218 s on one H100.", "DD-r²SCAN relaxation of the perfect supercell, and band edges in the primitive cell, in our DFT code (144 atoms): 14 s on one H200.", "HISS in our DFT code: both charges' relaxations, the points of both curves, and the searches for lower electronic states (144 atoms): 242 s on one H100.", "HISS relaxation of the perfect supercell, and band edges in the primitive cell, in our DFT code (144 atoms): 24 s on one H200.", "r²SCAN in our DFT code: both charges' relaxations, the points of both curves, and the searches for lower electronic states (144 atoms): 557 s on 32 vCPUs (AMD EPYC 9755).", "r²SCAN relaxation of the perfect supercell, and band edges in the primitive cell, in our DFT code (144 atoms): 10 s on 32 vCPUs (AMD EPYC)."]}